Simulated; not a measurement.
{"formula": "CdSnSbP", "space_group": "Cc", "property": "surface energy and band edges", "of": {"face": "(1 1 -1)", "terminations": ["Cd, with P at 0.43 Å beneath it as cut", "Sb, with Sn at 0.72 Å, Sb at 1.42 Å and Sn at 2.24 Å beneath it as cut"]}, "method": {"name": "r²SCAN+rVV10 on a slab", "program": "dft"}, "notes": ["The cut breaks 7.0 Cd–Sb (2.81 to 2.83 Å) and 2.3 Sn–P (2.55 Å) bonds per nm², for the two new faces together.", "The slab's two sides differ, so its energy and stress are their means, and any pair of numbers is in the order of the terminations.", "The slab is bare and stoichiometric. A learned potential (PET-OMat) chose its cut.", "The values leave out spin–orbit coupling."], "caution": "Some of these results are doubtful; see the notes after them.", "structure": {"cell": {"a": 8.801, "b": 8.81, "c": 7.432, "beta": 125.24}, "sites": [["Cd", "4a", 0, 0.1485, 0], ["Sn", "4a", 0.0355, 0.3877, 0.5012], ["Sb", "4a", 0.1457, 0.121, 0.7504], ["P", "4a", 0.1446, 0.3806, 0.251]], "relaxed_in": "r²SCAN+rVV10", "starting_structure": "a calculated one from the Open Quantum Materials Database", "slab": {"atoms": 32, "thickness_A": 22.0, "surface_cell": {"a": 6.23, "b": 7.5, "gamma": 113.9}}}, "values": {"mean_surface_energy_J_per_m2": null, "ionisation_energy_eV": null, "electron_affinity_eV": null}, "ground_state": {"method": "r²SCAN+rVV10", "program": "dft", "energy_above_hull_meV_per_atom": 20, "magnetic_order": "none"}, "notes_on_the_results": {"notes": ["As cut, the slab seems to have an electric field inside, from a polar cut or from charge that passes between its sides, and it wasn't relaxed. Another termination of this face needn't have one. Such a field tilts a slab's levels, and makes its energy depend on its thickness. So its figures are unreliable, and none is given as a value.", "The remaining notes are on the crystal's structure and ground state.", "In r²SCAN+rVV10, a gap as narrow as this crystal's is often half the real one, or less."], "on_the_method": {"known_error": "None applies, since it gives no value."}}, "run_times": {"this_property": ["The learned potential PET-OMat, first guess at the structure, which DFT may not use (8 atoms): 8 s on 4 vCPUs (Intel Xeon).", "The learned potential PET-OMat, screening and relaxations of candidate slabs, 4 runs (at most 128 atoms): from 51 s (1 face) to 3.0 min (13 faces) on 16 vCPUs, summing to 6.4 min.", "r²SCAN+rVV10 single point, 36 runs: from 20 s (16 atoms, 90 k-points) to 6.6 min (64 atoms, 36 k-points, cell with vacuum) on 16 vCPUs (AMD EPYC), summing to 68 min.", "r²SCAN+rVV10 single point, 4 runs (8 atoms): from 24 s (150 k-points) to 34 s (140 k-points) on 4 vCPUs (AMD EPYC), summing to 2.0 min.", "r²SCAN+rVV10 relaxation in a fixed cell, 10 runs (cell with vacuum): from 58 s (24 atoms, 12 k-points, 6 steps) to 6.3 min (64 atoms, 18 k-points, 6 steps) on 16 vCPUs (AMD EPYC), summing to 23 min.", "HSE06 single point with band energies, 2 runs (8 atoms, 75 k-points): 61 s (bands at 4 k-points) and 77 s (bands at 5 k-points) on 16 vCPUs (Intel Xeon).", "r²SCAN+rVV10 single point with band energies (8 atoms, 75 k-points, bands at 1 k-point): 13 s on 4 vCPUs (AMD EPYC).", "r²SCAN+rVV10 single point with band energies, 3 runs (64 atoms, bands at 17 k-points, cell with vacuum): from 3.7 min (12 k-points) to 5.7 min (36 k-points) on 16 vCPUs (AMD EPYC), summing to 14 min.", "HSE06 single point (24 atoms, 12 k-points, cell with vacuum): 19 min on 16 vCPUs (AMD EPYC).", "HSE06 single point, 3 runs (48 atoms, cell with vacuum): from 35 min (6 k-points) to 74 min (8 k-points) on 32 vCPUs (AMD EPYC), summing to 2.6 h.", "Together these used 118 vCPU-hours.", "These runs were for 7 cuts of its faces together."]}}